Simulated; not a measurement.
{"material": "amorphous Si₄O₅N₂", "defect": "B in place of Si", "method": "These results are calculated by density functional theory, in the hybrid HSE06 unless a key names another functional. The film is modelled by 6 periodic cells, with no surface, which were chosen from 32 for a low energy, a wide gap and few dangling bonds. First learned NEP potentials quenched them from the melt at about 4 K/ps and a chosen density, with springs against gas molecules, and the learned PET-MAD-S 1.6 annealed those. r²SCAN then aged each by keeping whichever of over 100 local disturbances lowered it, and r²SCAN+rVV10 relaxed it to zero stress. Plain r²SCAN then relaxed its atoms once more. Each site is a random Si atom of a cell. The film only relaxes about the defect, and isn't melted or annealed with it, so an impurity that was there during growth may be bonded otherwise. Our plane-wave PAW DFT code relaxed each charge at fixed volume and spin, first in r²SCAN (500 eV) from distorted starts and from the neighbouring charges' structures, and then in HSE06 (450 eV) from the best of those, at the k-point (¼, ¼, ¼), with Γ too for the band edges. Spin–orbit coupling and zero-point motion are left out. Charged cells have Kumagai and Oba's correction, and vertical levels that of Gake et al., both in our own code, with the film's dielectric constants from perturbation theory in r²SCAN, at Γ in one to three of its cells.", "known_error": "In our tests, mostly on vacancies, H and main-group guests in oxides and nitrides, a site's thermodynamic level in HSE06 moved by 0.05 eV in VASP at the same structures (root mean square), by 0.2 in a cell four times as large, and by 0.2 with 60% more starts, which moved a mean of six sites by 0.1. Most hardly moved, and a few by 1 eV or more. Those starts moved HSE06's vertical levels by 0.4 eV, and formation energies in both HSE06 and r²SCAN by 0.2, apart from two sites in Si₃N₄. Where we compared them, HSE06's gaps of such cells lay from about 1.5 eV under measured ones (SiO₂ and AlN) to about 1 over (Nb₂O₅), so whether a level near an edge is in a real film's gap isn't settled.", "check_against_measurements": "We found no measured level of an identified defect in an amorphous nitride. In HSE06, eleven vertical levels in amorphous oxides were 0.9 eV from measured absorption, photoemission and detrapping energies (root mean square), which misses our bar of 0.6, though an absorption also has the attraction that these leave out. The error in a change was 1.2 eV, against 2.1 for predicting none. HSE06's thermodynamic levels in two silicate glasses failed against redox potentials in melts: under 80% of pairs were in order, and changes were worse than predicting none. A melt compensates each charge and these cells don't, and the errors follow the defect's charge, by about 1 eV for each unit.", "warnings": ["Some of these results are doubtful; see the notes after them."], "definitions": "A level is the Fermi level at which two relaxed charges are equal in energy, whatever barrier lies between them. A vertical level keeps the atoms of its first charge, and has no attraction between electron and hole. Each method's edges are its own highest filled and lowest empty levels of the same cell with nothing added. They can be tail states, and they and the film's own traps can lie on the miscoordinated atoms that a fast quench leaves. U is the level at which a charge gains an electron less that at which it loses one. It is given only at sites where every carrier is on or beside the defect, and the spin on the B changes in both steps with no bond between anions made or broken, so its mean needn't be the difference of the mean levels. A carrier counts as spread if under about half of it lies in a sphere of 15 atoms' volume. So small a cell can't hold a shallow, hydrogen-like state. A state with no unpaired electron is spin-restricted. Each method has its own state of each charge, which is the lowest that it found, except that one with a spread carrier has to be 0.7 eV lower to count, and one with a carrier trapped elsewhere 0.5 eV. Charges that weren't tried can be lower, as the film itself can trap further carriers. A bond is any contact within 0.45 Å of the covalent radii's sum that no third atom bridges at over 80°. Formation energies have the Fermi level at the method's own valence edge, and exchange atoms with α-rhombohedral B and Si. They leave out what the glass itself gained, where undoing the defect shows a gain. If the B held all the change, its formal valence would be the charge plus 4. An atom's spin or share is that in its Voronoi cell.", "charges_tried": ["0", "−1"], "site": "6 of 6", "place_angstrom": [4.06, 10.2, 0.36], "bonds_of_the_Si_that_was_there_in_r2scan": "O at 1.62, O at 1.67, N at 1.77, N at 1.79 Å", "the_host_cells_atoms_by_number_of_bonds_in_r2scan": {"N": {"2": 1, "3": 19}, "O": {"2": 50}, "Si": {"3": 1, "4": 39}}, "structure_before_relaxing_made_from_the_r2scan_host": {"lattice_angstrom": [[11.639, 0.125, -0.219], [0.125, 11.409, -0.137], [-0.219, -0.137, 11.221]], "positions_angstrom": {"N1": [8.12, 10.41, 4.03], "N2": [9.36, 0.56, 6.52], "N3": [5.11, 6.68, 9.82], "N4": [4.92, 9.62, 1.82], "N5": [10.39, 4.58, 4.05], "N6": [7.69, 3.04, 0.42], "N7": [8.94, 5.2, 1.93], "N8": [-0.1, 7.8, 9.24], "N9": [3.77, 2.01, 8.81], "N10": [6.03, 2.82, 7.15], "N11": [2.62, 10.43, 1.35], "N12": [6.72, 1.04, 2.52], "N13": [0.15, 7.5, 0.45], "N14": [10.82, 1.34, 8.37], "N15": [5.14, 2.8, 1.83], "N16": [5.77, 8.65, 4.25], "N17": [9.09, 8.79, 10.3], "N18": [6.52, 9.17, 8.76], "N19": [7.24, 10.09, 6.27], "N20": [10.32, 3.21, 6.05], "O21": [1.63, 0.79, 9.92], "O22": [9.0, 10.52, 8.47], "O23": [10.14, 2.74, 1.54], "O24": [1.78, 6.83, 2.58], "O25": [3.99, 0.15, 11.02], "O26": [11.39, 1.98, 3.76], "O27": [6.8, 8.66, 0.02], "O28": [10.94, 6.97, 2.81], "O29": [6.47, 1.94, 9.36], "O30": [1.51, 8.33, 7.02], "O31": [6.81, 4.61, 9.1], "O32": [7.72, 3.83, 5.15], "O33": [6.71, 7.11, 2.31], "O34": [9.65, 4.24, 10.77], "O35": [1.25, 3.5, 5.06], "O36": [3.26, 4.7, 9.05], "O37": [4.26, 7.05, 2.67], "O38": [3.21, 3.71, 6.64], "O39": [8.88, 7.87, 1.41], "O40": [0.13, 2.66, 10.81], "O41": [3.54, 6.96, 7.78], "O42": [3.2, 2.75, 0.05], "O43": [8.24, 10.43, 1.23], "O44": [1.72, 5.82, 6.23], "O45": [9.09, 5.71, 6.29], "O46": [4.17, 9.08, 10.32], "O47": [1.31, 2.94, 8.44], "O48": [11.62, 4.85, 1.42], "O49": [5.34, 0.11, 7.84], "O50": [7.44, 6.06, 0.03], "O51": [4.67, 9.39, 6.62], "O52": [8.29, 7.85, 5.11], "O53": [3.16, 5.06, 4.18], "O54": [0.12, 10.09, -0.1], "O55": [5.31, 2.63, 4.48], "O56": [4.01, 0.62, 3.23], "O57": [0.45, 9.22, 2.4], "O58": [0.14, 0.42, 1.9], "O59": [3.25, 4.86, 1.61], "O60": [8.62, 7.87, 7.78], "O61": [3.39, 7.6, 5.29], "O62": [9.38, 0.69, 2.84], "O63": [10.71, 7.83, 6.32], "O64": [7.2, 1.27, 5.3], "O65": [5.22, 4.52, -0.13], "O66": [11.38, 10.12, 7.49], "O67": [0.38, 5.12, 10.25], "O68": [3.37, 9.87, 4.19], "O69": [2.34, 6.84, 10.17], "O70": [8.63, 2.96, 8.0], "Si71": [11.46, 4.39, -0.17], "Si72": [0.51, 1.89, 9.44], "Si73": [4.17, 3.78, 0.84], "Si74": [3.1, 5.95, 2.8], "Si75": [10.68, 1.49, 2.4], "Si76": [2.38, 4.53, 5.5], "Si77": [6.56, 2.73, 5.54], "Si78": [10.83, 8.68, 10.42], "Si79": [3.13, 1.33, 10.28], "Si80": [7.97, 6.51, 1.48], "Si81": [9.78, 2.12, 7.2], "Si82": [5.96, 10.03, 7.37], "Si83": [7.32, 9.12, 4.83], "Si84": [7.12, 3.17, 8.47], "Si85": [9.25, 4.4, 5.37], "Si86": [10.52, 5.41, 2.57], "Si87": [3.54, 6.28, 9.24], "Si88": [11.34, 3.29, 4.67], "Si89": [5.46, 8.11, 2.62], "Si90": [0.43, 7.6, 2.13], "Si91": [8.14, 11.36, 5.52], "Si92": [6.05, 5.34, 10.33], "Si93": [9.06, 3.79, 0.85], "Si94": [4.32, 8.9, 5.12], "Si95": [8.29, 9.09, 8.79], "Si96": [2.52, 7.18, 6.57], "Si97": [2.87, 3.36, 8.21], "Si98": [8.32, 9.03, 0.45], "Si99": [0.73, 6.69, 10.3], "Si100": [0.03, 8.41, 7.64], "Si101": [8.13, 11.3, 2.59], "Si102": [9.18, 7.32, 6.36], "Si103": [0.88, 10.41, 1.33], "Si104": [5.59, 8.34, 9.97], "Si105": [10.26, 11.23, 7.73], "Si106": [6.69, 2.3, 1.39], "Si107": [5.2, 1.7, 3.16], "Si108": [5.31, 1.65, 8.22], "Si109": [3.7, 10.49, 2.74], "B110": [4.06, 10.2, 0.36]}}, "gap_in_hse06_ev": 5.7, "gap_in_r2scan_ev": 4.69, "levels": [{"charges": "0/−1", "above_valence_edge_in_hse06_ev": 2.35, "below_conduction_edge_in_hse06_ev": 3.35, "above_valence_edge_in_r2scan_ev": 1.7, "notes_on_hse06": ["Here a carrier lies mainly on the film's atoms beyond the defect's first neighbours at charge 0, in a trap that the film has anyway or that the defect made."]}], "vertical_levels": [{"from_charge": "−1", "to_charge": "0", "above_valence_edge_in_hse06_ev": 1.18, "below_conduction_edge_in_hse06_ev": 4.52}], "states_in_hse06": [{"charge": "0", "unpaired_electrons": 1, "carriers": "some trapped elsewhere in the film", "lowest_of_the_charges_tried_at_fermi_levels": "below 2.35 eV", "formation_energy_in_r2scan_ev": 2.27, "bonds_of_the_added_B": "O at 1.37, O at 1.37, N at 1.52 Å", "atoms_with_most_spin": [{"atom": "N4", "spin": 0.8, "from_the_added_atom_angstrom": 2.9, "bonds": "Si at 1.72, Si at 1.73 Å"}, {"atom": "N16", "spin": 0.13, "from_the_added_atom_angstrom": 5.3, "bonds": "Si at 1.72, Si at 1.73, Si at 1.73 Å"}], "unpaired_electrons_tried_in_either_method": [1], "starts": {"HSE06": 3, "r²SCAN": 8}, "largest_force_ev_per_angstrom": 0.028, "relaxed_positions_of_atoms_that_moved_over_0.15_angstrom": {"N4": [5.24, 9.21, 2.16], "N6": [7.81, 3.02, 0.31], "N7": [9.08, 5.1, 1.87], "N9": [3.68, 2.03, 8.68], "N11": [2.88, 10.31, 1.16], "N12": [6.96, 1.09, 2.51], "N15": [5.26, 2.66, 1.7], "N16": [5.82, 8.46, 4.44], "O21": [1.53, 0.8, 9.76], "O23": [10.23, 2.59, 1.48], "O24": [1.95, 6.78, 2.42], "O25": [3.78, 0.01, 10.7], "O28": [11.11, 6.91, 2.81], "O29": [6.34, 2.05, 9.32], "O33": [6.91, 6.8, 2.58], "O35": [1.16, 3.43, 5.26], "O37": [4.45, 6.63, 2.84], "O46": [4.17, 9.13, 10.62], "O53": [2.98, 4.93, 4.16], "O56": [4.32, 0.41, 3.02], "O57": [0.73, 9.17, 2.4], "O58": [0.43, 0.39, 1.95], "O59": [3.27, 4.63, 1.61], "O62": [9.63, 0.42, 2.76], "O68": [3.48, 9.86, 4.08], "Si73": [4.22, 3.65, 0.77], "Si74": [3.12, 5.75, 2.78], "Si75": [10.84, 1.38, 2.36], "Si79": [3.03, 1.31, 10.11], "Si80": [8.05, 6.38, 1.51], "Si89": [5.62, 7.7, 2.9], "Si90": [0.57, 7.56, 2.11], "Si93": [9.2, 3.7, 0.81], "Si103": [1.11, 10.36, 1.31], "Si106": [6.84, 2.27, 1.3], "Si107": [5.37, 1.61, 3.05], "Si109": [3.95, 10.28, 2.57], "B110": [3.77, 10.37, -0.07]}}, {"charge": "−1", "unpaired_electrons": 0, "lowest_of_the_charges_tried_at_fermi_levels": "above 2.35 eV", "formation_energy_in_r2scan_ev": 3.97, "correction_included_in_hse06_ev": 0.42, "bonds_of_the_added_B": "O at 1.38, O at 1.39, N at 1.51 Å", "unpaired_electrons_tried_in_either_method": [0], "starts": {"HSE06": 1, "r²SCAN": 6}, "largest_force_ev_per_angstrom": 0.022, "relaxed_positions_of_atoms_that_moved_over_0.15_angstrom": {"N4": [5.23, 9.21, 2.03], "N11": [2.85, 10.31, 1.13], "N12": [6.92, 1.07, 2.5], "N15": [5.24, 2.68, 1.71], "N16": [5.84, 8.37, 4.51], "O21": [1.54, 0.8, 9.78], "O23": [10.21, 2.6, 1.5], "O24": [1.95, 6.79, 2.44], "O25": [3.8, 0.04, 10.75], "O28": [11.1, 6.92, 2.81], "O29": [6.35, 2.05, 9.32], "O33": [6.89, 6.87, 2.55], "O35": [1.14, 3.46, 5.26], "O37": [4.47, 6.66, 2.88], "O46": [4.13, 9.16, 10.49], "O52": [8.43, 7.92, 5.14], "O53": [2.98, 4.95, 4.17], "O56": [4.26, 0.41, 2.99], "O57": [0.71, 9.18, 2.4], "O58": [0.38, 0.38, 1.95], "O59": [3.28, 4.67, 1.63], "O62": [9.58, 0.47, 2.8], "O68": [3.51, 9.84, 4.06], "Si74": [3.16, 5.79, 2.8], "Si75": [10.81, 1.38, 2.37], "Si79": [3.03, 1.32, 10.14], "Si89": [5.6, 7.83, 2.85], "Si90": [0.58, 7.58, 2.12], "Si103": [1.12, 10.36, 1.3], "Si104": [5.52, 8.42, 10.09], "Si107": [5.32, 1.58, 3.05], "Si109": [4.03, 10.21, 2.52], "B110": [3.77, 10.36, -0.07]}}], "notes_on_the_results": {"warnings": ["HSE06 often shares a hole between two O in silica, as at five of our six sites of Al there, where spin resonance finds it on one."]}}